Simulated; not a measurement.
{"formula": "NHS7", "space_group": "Pnma", "property": "band gap", "method": {"name": "HSE06, without phonons or spin–orbit coupling, but for the values that name the coupling", "program": "dft", "known_error": ""}, "caution": "The crystal's structure or ground state is in some doubt; see the notes after the results.", "structure": {"cell": {"a": 7.746, "b": 13.183, "c": 7.579}, "sites": [["N", "4c", 0.2352, 0.25, 0.2121], ["H", "4c", 0.1041, 0.25, 0.1994], ["S", "4c", 0.3888, 0.25, 0.7975], ["S", "8d", 0.0271, 0.624, 0.1632], ["S", "8d", 0.1692, 0.6375, 0.7429], ["S", "8d", 0.2216, 0.5818, 0.9902]], "relaxed_in": "r²SCAN+rVV10", "starting_structure": "a measured one from the Crystallography Open Database"}, "values": {"band_gap_eV": 3.62, "gap_type": "direct", "valence_top_at": "Γ", "conduction_bottom_at": "Γ", "least_direct_gap_eV": 3.62, "band_gap_with_spin_orbit_eV": 3.62}, "ground_state": {"method": "r²SCAN+rVV10", "program": "dft", "energy_above_hull_meV_per_atom": 103, "band_gap_eV": 2.81, "magnetic_order": "none"}, "notes_on_the_results": {"notes": ["Spin–orbit coupling doesn't change the gap in r²SCAN on this structure, and so is taken not to change HSE06's.", "The remaining notes are on the crystal's structure and ground state.", "Learned potentials relaxed some other structures of this formula and put them higher, and DFT didn't calculate them, so one may still be lower."]}, "run_times": {"this_property": ["HSE06 single point with band energies (36 atoms, 18 k-points, bands at 6 k-points): 39 s on 32 vCPUs (Intel Xeon).", "r²SCAN single point (36 atoms, 18 k-points): 39 s on 4 vCPUs (Intel Xeon).", "r²SCAN single point (36 atoms, 75 k-points): 7 s on 16 vCPUs (AMD EPYC).", "r²SCAN single point with band energies, 2 runs (36 atoms, 18 k-points): 5 s (bands at 4 k-points) and 20 s (bands at 22 k-points) on 16 vCPUs.", "r²SCAN+SOC single point with band energies (36 atoms, 18 k-points, with a search for the band edges over many further k-points): 13 s on 16 vCPUs (AMD EPYC).", "Together these used 35 vCPU-minutes.", "Of these, the runs added for a study of the band edges with spin–orbit coupling (methods run: r²SCAN, r²SCAN+SOC) used 15 vCPU-minutes.", "A calculation may also rest on runs that weren't added for it."]}}